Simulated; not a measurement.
{"formula": "Ca2MgSb2", "space_group": "Cmc2_1", "property": "surface energy and band edges", "of": {"face": "(1 0 0)", "termination": "Ca2MgSb2, with Ca2MgSb2 at 2.32 Å beneath it as cut"}, "method": {"name": "r²SCAN+rVV10 on a slab, with HSE06 for the band edges that are marked so", "program": "dft", "known_error": "In our tests on ten faces, ionisation energies were on average 0.4 eV off in HSE06 and 0.8 in r²SCAN, and up to 1.1 and 1.7 too low (MgO), and seven faces' affinities 0.3 and 0.4 eV off on average, and up to 0.9 and 1.2; the surface energy is untested."}, "notes": ["The slab is bare and stoichiometric. A learned potential (PET-OMat) chose its cut and starting positions, from which r²SCAN+rVV10 relaxed it, with its middle held. A reconstruction may have been missed.", "The remaining notes are on the crystal's structure and ground state.", "Without spin–orbit coupling, a narrow gap in r²SCAN+rVV10 of a compound of Sb, Te, Hg or Tl can be too wide as well as too narrow.", "With spin–orbit coupling a gap in r²SCAN+rVV10 is usually too narrow, so it needn't be nearer the real one than the gap without."], "structure": {"cell": {"a": 4.631, "b": 17.309, "c": 7.39}, "sites": [["Ca", "4a", 0, 0.0254, 0], ["Ca", "4a", 0, 0.1987, 0.3209], ["Mg", "4a", 0, 0.4013, 0.1663], ["Sb", "4a", 0, 0.177, 0.767], ["Sb", "4a", 0, 0.4349, 0.7834]], "relaxed_in": "r²SCAN+rVV10", "starting_structure": "a calculated one from the Open Quantum Materials Database", "slab": {"atoms": 80, "thickness_A": 18.5, "surface_cell": {"a": 7.39, "b": 17.31, "gamma": 90.0}}}, "values": {"surface_energy_J_per_m2": 0.99, "ionisation_energy_eV": 4.07, "electron_affinity_eV": 3.26, "ionisation_energy_hse06_eV": 4.12, "electron_affinity_hse06_eV": 3.11, "gap_at_face_eV": 0.81, "tensile_surface_stress_averaged_over_directions_N_per_m": 0.0, "outer_atoms_move_out_from_slab_middle_A": {"Ca": {"least": -0.36, "greatest": -0.14}, "Sb": {"least": -0.03, "greatest": 0.29}, "Mg": 0.05}}, "ground_state": {"method": "r²SCAN+rVV10", "program": "dft", "energy_above_hull_meV_per_atom": 0, "magnetic_order": "none"}, "notes_on_the_results": {"notes": ["The cut breaks 12.5 Ca–Sb (3.19 to 3.28 Å) and 3.1 Mg–Sb (2.78 Å) bonds per nm², besides 6.3 Ca–Mg (3.39 to 3.61 Å) contacts, for the two new faces together.", "The values leave out spin–orbit coupling, which takes the crystal's gap from 0.81 to 0.68 eV, and can move both band edges."]}, "run_times": {"this_property": ["The learned potential PET-OMat, first guess at the structure, which DFT may not use (10 atoms): 7 s on 4 vCPUs (Intel Xeon).", "The learned potential PET-OMat, screening and relaxations of candidate slabs, 4 runs (at most 128 atoms): from 46 s (1 face) to 7.2 min (13 faces) on 16 vCPUs (AMD EPYC), summing to 12 min.", "r²SCAN+rVV10 single point, 17 runs: from 10 s (20 atoms, 28 k-points, cell with vacuum) to 3.7 min (60 atoms, 42 k-points, cell with vacuum) on 16 vCPUs (AMD EPYC), summing to 18 min.", "r²SCAN+rVV10 single point, 6 runs: from 22 s (20 atoms, 12 k-points, cell with vacuum) to 32 s (10 atoms, 120 k-points) on 4 vCPUs (AMD EPYC), summing to 2.6 min.", "r²SCAN+rVV10 relaxation in a fixed cell, 6 runs (cell with vacuum): from 15 s (20 atoms, 15 k-points, 4 steps) to 74 s (80 atoms, 6 k-points, 6 steps) on 16 vCPUs (AMD EPYC), summing to 3.9 min.", "r²SCAN+rVV10 single point with band energies, 3 runs (cell with vacuum): from 53 s (30 atoms, 28 k-points, bands at 22 k-points) to 4.0 min (80 atoms, 8 k-points, bands at 14 k-points) on 16 vCPUs (AMD EPYC), summing to 5.8 min.", "r²SCAN+rVV10 single point with band energies, 2 runs (10 atoms, bands at 1 k-point): 13 s (48 k-points) and 16 s (80 k-points) on 4 vCPUs (AMD EPYC).", "HSE06 single point with band energies (10 atoms, 48 k-points, bands at 2 k-points): 37 s on 16 vCPUs (AMD EPYC).", "HSE06 single point, 3 runs (cell with vacuum): from 40 s (20 atoms, 12 k-points) to 2.3 min (50 atoms, 3 k-points) on 16 vCPUs (AMD EPYC), summing to 3.8 min.", "Together these used 12 vCPU-hours.", "These runs were for 6 cuts of its faces together."]}}